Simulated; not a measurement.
{"formula": "Ni5O8", "space_group": "C2/m", "property": "infrared spectrum", "method": {"name": "PBEsol+U (U = 6.2 eV on Ni), from the harmonic vibrations at Γ and the Born charges", "program": "dft", "known_error": "In our tests of r²SCAN on 200 measured infrared and Raman lines of 41 crystals, half of the frequencies were within 1.6% and nine in ten within 7%, soft ones worst, but no intensity was compared with a measurement; none of those tests was in PBEsol+U."}, "notes": ["By symmetry, the optical modes are 10Ag + 8Bg, seen in Raman spectra alone; and 7Au + 11Bu, seen in infrared spectra alone.", "The lines are at their harmonic, transverse frequencies. Stability away from Γ wasn't calculated. Only some are described one by one, mostly the strongest. Intensities are areas, averaged over directions and for a mole of the formula as it's written. A relative one has the largest as 100, and is null where symmetry forbids the line. Brackets give the direction of the field that is absorbed. Only the main shares of the kinetic energy are given. A line with no motion named may still stretch bonds.", "The remaining notes are on the crystal's structure and ground state.", "In our tests on oxides of divalent Mn or Ni, the gap in r²SCAN with a U was mostly too narrow, by up to 1.8 eV.", "r²SCAN+U can choose the wrong magnetic order, or give one to a crystal that really has none."], "structure": {"cell": {"a": 9.287, "b": 5.593, "c": 4.774, "beta": 97.24}, "sites": [["Ni", "2a", 0, 0, 0], ["Ni", "4h", 0, 0.252, 0.5], ["Ni", "4i", 0.2908, 0, 0.9367], ["O", "4i", 0.1034, 0, 0.354], ["O", "4i", 0.3897, 0, 0.6069], ["O", "8j", 0.1165, 0.2285, 0.8511]], "relaxed_in": "r²SCAN+U (U = 2.4 eV on Ni)", "starting_structure": "a guess, made by putting other elements into another crystal's structure, and relaxing or resizing it with learned potentials"}, "values": {"infrared_active_lines": 18, "strongest_line_cm-1": 625, "its_intensity_km_per_mol": 1465, "total_intensity_km_per_mol": 5395, "highest_polar_longitudinal_frequency_cm-1": 694, "lines": [{"frequency_cm-1": 181, "symmetry": "Ag", "relative_intensity": null, "raman_active": true, "kinetic_energy": "Ni 89%"}, {"frequency_cm-1": 279, "symmetry": "Bu (⊥ b)", "relative_intensity": 14, "raman_active": false, "kinetic_energy": "Ni 73%, O 27%"}, {"frequency_cm-1": 469, "symmetry": "Bu (⊥ b)", "relative_intensity": 12, "raman_active": false, "kinetic_energy": "O 76%, Ni 24%"}, {"frequency_cm-1": 572, "symmetry": "Au (∥ b)", "relative_intensity": 14, "raman_active": false, "kinetic_energy": "O 93%", "motion": "stretches Ni–O"}, {"frequency_cm-1": 582, "symmetry": "Bu (⊥ b)", "relative_intensity": 80, "raman_active": false, "kinetic_energy": "O 79%, Ni 21%", "motion": "stretches Ni–O"}, {"frequency_cm-1": 602, "symmetry": "Au (∥ b)", "relative_intensity": 19, "raman_active": false, "kinetic_energy": "O 79%, Ni 21%", "motion": "stretches Ni–O"}, {"frequency_cm-1": 625, "symmetry": "Au (∥ b)", "relative_intensity": 100, "raman_active": false, "kinetic_energy": "O 72%, Ni 28%", "motion": "stretches Ni–O"}, {"frequency_cm-1": 633, "symmetry": "Bu (⊥ b)", "relative_intensity": 32, "raman_active": false, "kinetic_energy": "O 83%, Ni 17%", "motion": "stretches Ni–O"}, {"frequency_cm-1": 643, "symmetry": "Bu (⊥ b)", "relative_intensity": 50, "raman_active": false, "kinetic_energy": "O 69%, Ni 31%", "motion": "stretches Ni–O"}, {"frequency_cm-1": 681, "symmetry": "Bu (⊥ b)", "relative_intensity": 16, "raman_active": false, "kinetic_energy": "O 72%, Ni 28%", "motion": "stretches Ni–O"}], "all_absorbing_lines_cm-1": [203, 207, 235, 279, 312, 354, 418, 419, 469, 526, 527, 572, 582, 602, 625, 633, 643, 681], "their_relative_intensities": [6, 3, 8, 14, 2, 1, 1, 4, 12, 1, 7, 14, 80, 19, 100, 32, 50, 16]}, "ground_state": {"method": "r²SCAN+U", "program": "dft", "energy_above_hull_meV_per_atom": 83, "magnetic_order": "antiferromagnetic"}, "notes_on_the_results": {"notes": ["Perturbation theory here doesn't take r²SCAN+U with spin, so the crystal was relaxed again in PBEsol+U, with a U of 6.2 eV on Ni. These results are for that crystal, and the structure that is given is the one from which it began. The new cell is 0.6% larger, and its gap on the k-mesh is 1.12 eV.", "The Born charges, as means over directions and each element's atoms, are 2.26 for Ni and −1.41 for O."]}, "run_times": {"this_property": ["PBEsol+U single point (13 atoms, 80 k-points, spin-polarised): 38 s on 4 vCPUs (AMD EPYC).", "PBEsol+U single point (13 atoms, 336 k-points, spin-polarised): 27 s on 16 vCPUs (AMD EPYC).", "PBEsol+U relaxation (13 atoms, 80 k-points, spin-polarised, 7 steps): 2.8 min on 16 vCPUs (AMD EPYC).", "PBEsol+U single point with band energies, 3 runs (13 atoms, 336 k-points, spin-polarised): from 33 s (bands at 144 k-points) to 53 s (bands at 72 k-points) on 16 vCPUs (AMD EPYC), summing to 2.1 min.", "PBEsol+U DFPT Γ-point phonons, permittivity and Born charges with their ground state (13 atoms, 216 k-points, 1,024-point k-mesh for the field's response in a reduced basis, spin-polarised): 58 min on 16 vCPUs (Intel Xeon).", "Together these used 17 vCPU-hours."]}}